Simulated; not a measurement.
{"formula": "Cs2TiOF4", "space_group": "Cmcm", "property": "band gap", "method": {"name": "HSE06, without phonons or spin–orbit coupling, but for the values that name the coupling", "program": "dft"}, "values": {"band_gap_eV": 6.53, "gap_type": "direct", "valence_top_at": "Γ", "conduction_bottom_at": "Γ", "least_direct_gap_eV": 6.53, "band_gap_with_spin_orbit_eV": 6.52}, "structure": {"cell": {"a": 6.348, "b": 15.018, "c": 7.025}, "sites": [["Cs", "4c", 0, 0.0482, 0.25], ["Cs", "4c", 0, 0.7377, 0.25], ["Ti", "4c", 0, 0.3648, 0.25], ["O", "4c", 0, 0.2537, 0.25], ["F", "16h", 0.2084, 0.3944, 0.0648]], "relaxed_in": "r²SCAN", "starting_structure": "a calculated one from the Open Quantum Materials Database"}, "ground_state": {"method": "r²SCAN", "program": "dft", "energy_above_hull_meV_per_atom": 18, "band_gap_eV": 5.03, "magnetic_order": "none"}, "notes_on_the_results": {"notes": ["The gap with spin–orbit coupling is HSE06's, less the 0.01 eV that the coupling takes from the gap in r²SCAN on this structure."], "on_the_method": {"known_error": "In our tests on 35 oxides of early transition metals to which it gave over 4 eV, HSE06's gap was always wider than the measured one, mostly an edge of absorption, by 1.0 eV on average."}}, "run_times": {"this_property": ["HSE06 single point with band energies (16 atoms, 3×3×3 k-mesh, bands at 5 k-points): 16 s on 16 vCPUs (Intel Xeon).", "r²SCAN+SOC single point with band energies (16 atoms, 36 k-points, with a search for the band edges over many further k-points): 31 s on 16 vCPUs (Intel Xeon).", "Together these used 13 vCPU-minutes.", "Of these, the runs added for a study of the band edges with spin–orbit coupling (methods run: r²SCAN+SOC) used 8.3 vCPU-minutes.", "A calculation may also rest on runs that weren't added for it."]}}